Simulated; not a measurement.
{"formula": "Ge3SiO8", "space_group": "P3_221", "property": "shifts of the vibrations at Γ with pressure", "method": {"name": "harmonic modes at Γ, from force constants by perturbation theory in r²SCAN, in cells with 2% less and more volume, with the shape and atoms relaxed", "program": "The DFT code, with our own scripts for the modes and their slopes", "known_error": "In our tests on 14 insulators without moments, half of 62 measured slopes, all under 10 cm⁻¹ per GPa, were met within 0.4, and nine in ten within 1.1."}, "notes": ["A Grüneisen parameter is −d ln ν/d ln V, and a slope is that times the frequency over the bulk modulus, both at zero pressure and 0 K.", "In our tests, two codes' Grüneisen parameters differed by up to 0.15 for lines above 170 cm⁻¹, and mostly by up to 0.4 for those from 90 to 150, and none under 90 was compared. For a line near 90 cm⁻¹ that pressure softens fast, they were −5.9 and −4.4.", "Polar modes are taken at their transverse frequencies.", "The remaining notes are on the crystal's structure and ground state.", "The gap in r²SCAN is typically 20 to 30% too narrow, by our tests."], "values": {"highest_mode_slope_cm-1_per_GPa": 0.0, "highest_mode_gruneisen_parameter": 0.0, "least_gruneisen_parameter_of_modes_from_50_cm-1": -0.5, "modes": [{"frequency_cm-1": 59, "symmetry": "A2", "allowed_in": "infrared", "gruneisen_parameter": 1.1, "slope_cm-1_per_GPa": 1.6, "kinetic_energy_and_motion": "Ge 56%, O 40%"}, {"frequency_cm-1": 64, "symmetry": "E", "allowed_in": "Raman and infrared", "gruneisen_parameter": 1.0, "slope_cm-1_per_GPa": 1.6, "kinetic_energy_and_motion": "Ge 52%, O 43%"}, {"frequency_cm-1": 98, "symmetry": "A1", "allowed_in": "Raman", "gruneisen_parameter": 0.1, "slope_cm-1_per_GPa": 0.2, "kinetic_energy_and_motion": "Ge 66%, O 34%"}, {"frequency_cm-1": 102, "symmetry": "E", "allowed_in": "Raman and infrared", "gruneisen_parameter": 0.3, "slope_cm-1_per_GPa": 0.8, "kinetic_energy_and_motion": "Ge 47%, O 44%"}, {"frequency_cm-1": 114, "symmetry": "E", "allowed_in": "Raman and infrared", "gruneisen_parameter": 0.4, "slope_cm-1_per_GPa": 1.1, "kinetic_energy_and_motion": "O 76%, Ge 21%"}, {"frequency_cm-1": 120, "symmetry": "E", "allowed_in": "Raman and infrared", "gruneisen_parameter": 1.1, "slope_cm-1_per_GPa": 3.3, "kinetic_energy_and_motion": "O 82%, Ge 16%"}, {"frequency_cm-1": 122, "symmetry": "A2", "allowed_in": "infrared", "gruneisen_parameter": 0.3, "slope_cm-1_per_GPa": 0.8, "kinetic_energy_and_motion": "O 83%"}, {"frequency_cm-1": 126, "symmetry": "E", "allowed_in": "Raman and infrared", "gruneisen_parameter": 0.8, "slope_cm-1_per_GPa": 2.4, "kinetic_energy_and_motion": "O 63%, Ge 34%"}, {"frequency_cm-1": 129, "symmetry": "A2", "allowed_in": "infrared", "gruneisen_parameter": 1.1, "slope_cm-1_per_GPa": 3.4, "kinetic_energy_and_motion": "O 68%, Ge 27%"}, {"frequency_cm-1": 130, "symmetry": "E", "allowed_in": "Raman and infrared", "gruneisen_parameter": 0.8, "slope_cm-1_per_GPa": 2.6, "kinetic_energy_and_motion": "O 62%, Ge 35%"}, {"frequency_cm-1": 144, "symmetry": "A1", "allowed_in": "Raman", "gruneisen_parameter": 0.6, "slope_cm-1_per_GPa": 2.2, "kinetic_energy_and_motion": "O 51%, Ge 42%"}, {"frequency_cm-1": 157, "symmetry": "A2", "allowed_in": "infrared", "gruneisen_parameter": -0.2, "slope_cm-1_per_GPa": -0.8, "kinetic_energy_and_motion": "Ge 67%, O 30%"}, {"frequency_cm-1": 158, "symmetry": "E", "allowed_in": "Raman and infrared", "gruneisen_parameter": -0.5, "slope_cm-1_per_GPa": -1.7, "kinetic_energy_and_motion": "Ge 70%, O 29%"}, {"frequency_cm-1": 175, "symmetry": "A1", "allowed_in": "Raman", "gruneisen_parameter": 0.11, "slope_cm-1_per_GPa": 0.5, "kinetic_energy_and_motion": "Ge 54%, O 46%"}, {"frequency_cm-1": 183, "symmetry": "E", "allowed_in": "Raman and infrared", "gruneisen_parameter": 0.16, "slope_cm-1_per_GPa": 0.7, "kinetic_energy_and_motion": "O 55%, Ge 36%"}, {"frequency_cm-1": 192, "symmetry": "A1", "allowed_in": "Raman", "gruneisen_parameter": 0.44, "slope_cm-1_per_GPa": 2.0, "kinetic_energy_and_motion": "Ge 47%, O 32%, Si 21%"}, {"frequency_cm-1": 220, "symmetry": "E", "allowed_in": "Raman and infrared", "gruneisen_parameter": 0.65, "slope_cm-1_per_GPa": 3.4, "kinetic_energy_and_motion": "O 73%, Ge 17%"}, {"frequency_cm-1": 228, "symmetry": "E", "allowed_in": "Raman and infrared", "gruneisen_parameter": 0.39, "slope_cm-1_per_GPa": 2.2, "kinetic_energy_and_motion": "O 58%, Ge 41%"}, {"frequency_cm-1": 231, "symmetry": "A2", "allowed_in": "infrared", "gruneisen_parameter": 0.35, "slope_cm-1_per_GPa": 1.9, "kinetic_energy_and_motion": "O 73%, Ge 21%"}, {"frequency_cm-1": 233, "symmetry": "E", "allowed_in": "Raman and infrared", "gruneisen_parameter": 0.2, "slope_cm-1_per_GPa": 1.1, "kinetic_energy_and_motion": "O 72%, Ge 28%"}, {"frequency_cm-1": 233, "symmetry": "A1", "allowed_in": "Raman", "gruneisen_parameter": 0.26, "slope_cm-1_per_GPa": 1.5, "kinetic_energy_and_motion": "O 82%, Ge 17%"}, {"frequency_cm-1": 243, "symmetry": "A2", "allowed_in": "infrared", "gruneisen_parameter": -0.01, "slope_cm-1_per_GPa": -0.1, "kinetic_energy_and_motion": "O 60%, Ge 34%"}, {"frequency_cm-1": 254, "symmetry": "A2", "allowed_in": "infrared", "gruneisen_parameter": 0.02, "slope_cm-1_per_GPa": 0.1, "kinetic_energy_and_motion": "O 67%, Ge 33%"}, {"frequency_cm-1": 258, "symmetry": "E", "allowed_in": "Raman and infrared", "gruneisen_parameter": -0.07, "slope_cm-1_per_GPa": -0.4, "kinetic_energy_and_motion": "Ge 57%, O 41%"}, {"frequency_cm-1": 264, "symmetry": "A1", "allowed_in": "Raman", "gruneisen_parameter": 0.94, "slope_cm-1_per_GPa": 6.0, "kinetic_energy_and_motion": "O 85%"}, {"frequency_cm-1": 273, "symmetry": "A1", "allowed_in": "Raman", "gruneisen_parameter": 0.73, "slope_cm-1_per_GPa": 4.8, "kinetic_energy_and_motion": "O 73%, Ge 27%"}, {"frequency_cm-1": 276, "symmetry": "E", "allowed_in": "Raman and infrared", "gruneisen_parameter": 0.23, "slope_cm-1_per_GPa": 1.6, "kinetic_energy_and_motion": "O 61%, Ge 36%"}, {"frequency_cm-1": 291, "symmetry": "E", "allowed_in": "Raman and infrared", "gruneisen_parameter": 0.31, "slope_cm-1_per_GPa": 2.1, "kinetic_energy_and_motion": "O 66%, Ge 30%"}, {"frequency_cm-1": 302, "symmetry": "E", "allowed_in": "Raman and infrared", "gruneisen_parameter": 0.35, "slope_cm-1_per_GPa": 2.6, "kinetic_energy_and_motion": "O 69%, Ge 28%"}, {"frequency_cm-1": 315, "symmetry": "A2", "allowed_in": "infrared", "gruneisen_parameter": 0.04, "slope_cm-1_per_GPa": 0.3, "kinetic_energy_and_motion": "O 60%, Ge 39%"}, {"frequency_cm-1": 317, "symmetry": "E", "allowed_in": "Raman and infrared", "gruneisen_parameter": 0.44, "slope_cm-1_per_GPa": 3.4, "kinetic_energy_and_motion": "O 81%, Ge 18%"}, {"frequency_cm-1": 329, "symmetry": "A1", "allowed_in": "Raman", "gruneisen_parameter": -0.01, "slope_cm-1_per_GPa": -0.1, "kinetic_energy_and_motion": "O 64%, Ge 36%"}, {"frequency_cm-1": 363, "symmetry": "A2", "allowed_in": "infrared", "gruneisen_parameter": 0.19, "slope_cm-1_per_GPa": 1.7, "kinetic_energy_and_motion": "O 64%, Ge 21%"}, {"frequency_cm-1": 370, "symmetry": "E", "allowed_in": "Raman and infrared", "gruneisen_parameter": 0.45, "slope_cm-1_per_GPa": 4.0, "kinetic_energy_and_motion": "O 71%, Ge 15%"}, {"frequency_cm-1": 376, "symmetry": "A1", "allowed_in": "Raman", "gruneisen_parameter": 0.77, "slope_cm-1_per_GPa": 7.0, "kinetic_energy_and_motion": "O 88%"}, {"frequency_cm-1": 381, "symmetry": "E", "allowed_in": "Raman and infrared", "gruneisen_parameter": 0.32, "slope_cm-1_per_GPa": 2.9, "kinetic_energy_and_motion": "O 81%"}, {"frequency_cm-1": 403, "symmetry": "E", "allowed_in": "Raman and infrared", "gruneisen_parameter": 0.22, "slope_cm-1_per_GPa": 2.1, "kinetic_energy_and_motion": "O 71%, Si 18%"}, {"frequency_cm-1": 411, "symmetry": "A2", "allowed_in": "infrared", "gruneisen_parameter": 0.24, "slope_cm-1_per_GPa": 2.3, "kinetic_energy_and_motion": "O 65%, Si 19%, Ge 16%"}, {"frequency_cm-1": 443, "symmetry": "A1", "allowed_in": "Raman", "gruneisen_parameter": 0.98, "slope_cm-1_per_GPa": 10.5, "kinetic_energy_and_motion": "O 98%"}, {"frequency_cm-1": 467, "symmetry": "E", "allowed_in": "Raman and infrared", "gruneisen_parameter": 1.09, "slope_cm-1_per_GPa": 12.2, "kinetic_energy_and_motion": "O 85%"}, {"frequency_cm-1": 472, "symmetry": "A2", "allowed_in": "infrared", "gruneisen_parameter": 1.13, "slope_cm-1_per_GPa": 12.9, "kinetic_energy_and_motion": "O 87%"}, {"frequency_cm-1": 513, "symmetry": "A1", "allowed_in": "Raman", "gruneisen_parameter": 0.92, "slope_cm-1_per_GPa": 11.4, "kinetic_energy_and_motion": "O 76%, Ge 23%"}, {"frequency_cm-1": 520, "symmetry": "E", "allowed_in": "Raman and infrared", "gruneisen_parameter": 0.9, "slope_cm-1_per_GPa": 11.2, "kinetic_energy_and_motion": "O 66%, Ge 32%"}, {"frequency_cm-1": 525, "symmetry": "E", "allowed_in": "Raman and infrared", "gruneisen_parameter": 0.87, "slope_cm-1_per_GPa": 11.0, "kinetic_energy_and_motion": "O 66%, Ge 31%"}, {"frequency_cm-1": 541, "symmetry": "A2", "allowed_in": "infrared", "gruneisen_parameter": 0.76, "slope_cm-1_per_GPa": 9.9, "kinetic_energy_and_motion": "O 62%, Ge 36%; stretches Ge–O"}, {"frequency_cm-1": 558, "symmetry": "A1", "allowed_in": "Raman", "gruneisen_parameter": 0.83, "slope_cm-1_per_GPa": 11.1, "kinetic_energy_and_motion": "O 67%, Ge 31%"}, {"frequency_cm-1": 560, "symmetry": "E", "allowed_in": "Raman and infrared", "gruneisen_parameter": 0.81, "slope_cm-1_per_GPa": 11.0, "kinetic_energy_and_motion": "O 64%, Ge 34%"}, {"frequency_cm-1": 573, "symmetry": "E", "allowed_in": "Raman and infrared", "gruneisen_parameter": 0.74, "slope_cm-1_per_GPa": 10.2, "kinetic_energy_and_motion": "O 60%, Ge 38%"}, {"frequency_cm-1": 626, "symmetry": "A2", "allowed_in": "infrared", "gruneisen_parameter": 0.4, "slope_cm-1_per_GPa": 6.1, "kinetic_energy_and_motion": "O 39%, Si 36%, Ge 24%"}, {"frequency_cm-1": 632, "symmetry": "E", "allowed_in": "Raman and infrared", "gruneisen_parameter": 0.54, "slope_cm-1_per_GPa": 8.3, "kinetic_energy_and_motion": "O 47%, Si 34%, Ge 19%"}, {"frequency_cm-1": 655, "symmetry": "E", "allowed_in": "Raman and infrared", "gruneisen_parameter": 0.56, "slope_cm-1_per_GPa": 8.8, "kinetic_energy_and_motion": "O 48%, Si 36%, Ge 16%"}, {"frequency_cm-1": 671, "symmetry": "E", "allowed_in": "Raman and infrared", "gruneisen_parameter": 0.47, "slope_cm-1_per_GPa": 7.6, "kinetic_energy_and_motion": "O 50%, Si 34%, Ge 16%"}, {"frequency_cm-1": 672, "symmetry": "A2", "allowed_in": "infrared", "gruneisen_parameter": 0.55, "slope_cm-1_per_GPa": 8.9, "kinetic_energy_and_motion": "O 42%, Si 38%, Ge 20%"}, {"frequency_cm-1": 679, "symmetry": "A1", "allowed_in": "Raman", "gruneisen_parameter": 0.47, "slope_cm-1_per_GPa": 7.7, "kinetic_energy_and_motion": "O 54%, Si 35%"}, {"frequency_cm-1": 852, "symmetry": "E", "allowed_in": "Raman and infrared", "gruneisen_parameter": 0.01, "slope_cm-1_per_GPa": 0.2, "kinetic_energy_and_motion": "O 89%; stretches Ge–O"}, {"frequency_cm-1": 866, "symmetry": "A2", "allowed_in": "infrared", "gruneisen_parameter": 0.11, "slope_cm-1_per_GPa": 2.3, "kinetic_energy_and_motion": "O 89%; stretches Ge–O"}, {"frequency_cm-1": 867, "symmetry": "A1", "allowed_in": "Raman", "gruneisen_parameter": 0.11, "slope_cm-1_per_GPa": 2.3, "kinetic_energy_and_motion": "O 89%; stretches Ge–O"}, {"frequency_cm-1": 884, "symmetry": "E", "allowed_in": "Raman and infrared", "gruneisen_parameter": -0.01, "slope_cm-1_per_GPa": -0.1, "kinetic_energy_and_motion": "O 88%; stretches Ge–O"}, {"frequency_cm-1": 889, "symmetry": "A2", "allowed_in": "infrared", "gruneisen_parameter": 0.02, "slope_cm-1_per_GPa": 0.5, "kinetic_energy_and_motion": "O 88%; stretches Ge–O"}, {"frequency_cm-1": 914, "symmetry": "A1", "allowed_in": "Raman", "gruneisen_parameter": 0.02, "slope_cm-1_per_GPa": 0.5, "kinetic_energy_and_motion": "O 90%; stretches Ge–O"}, {"frequency_cm-1": 918, "symmetry": "E", "allowed_in": "Raman and infrared", "gruneisen_parameter": 0.02, "slope_cm-1_per_GPa": 0.6, "kinetic_energy_and_motion": "O 90%; stretches Ge–O"}, {"frequency_cm-1": 922, "symmetry": "E", "allowed_in": "Raman and infrared", "gruneisen_parameter": 0.01, "slope_cm-1_per_GPa": 0.2, "kinetic_energy_and_motion": "O 89%; stretches Ge–O"}, {"frequency_cm-1": 975, "symmetry": "A2", "allowed_in": "infrared", "gruneisen_parameter": 0.11, "slope_cm-1_per_GPa": 2.5, "kinetic_energy_and_motion": "O 71%, Si 27%; stretches Si–O"}, {"frequency_cm-1": 1010, "symmetry": "E", "allowed_in": "Raman and infrared", "gruneisen_parameter": 0.02, "slope_cm-1_per_GPa": 0.5, "kinetic_energy_and_motion": "O 79%, Si 19%; stretches Si–O and Ge–O"}, {"frequency_cm-1": 1020, "symmetry": "E", "allowed_in": "Raman and infrared", "gruneisen_parameter": -0.1, "slope_cm-1_per_GPa": -2.6, "kinetic_energy_and_motion": "O 95%; stretches Ge–O and Si–O"}, {"frequency_cm-1": 1024, "symmetry": "E", "allowed_in": "Raman and infrared", "gruneisen_parameter": 0.0, "slope_cm-1_per_GPa": 0.0, "kinetic_energy_and_motion": "O 79%, Si 20%; stretches Si–O and Ge–O"}, {"frequency_cm-1": 1029, "symmetry": "A1", "allowed_in": "Raman", "gruneisen_parameter": -0.07, "slope_cm-1_per_GPa": -1.8, "kinetic_energy_and_motion": "O 94%; stretches Ge–O and Si–O"}, {"frequency_cm-1": 1035, "symmetry": "A2", "allowed_in": "infrared", "gruneisen_parameter": -0.04, "slope_cm-1_per_GPa": -0.9, "kinetic_energy_and_motion": "O 76%, Si 21%; stretches Si–O and Ge–O"}, {"frequency_cm-1": 1045, "symmetry": "A1", "allowed_in": "Raman", "gruneisen_parameter": -0.04, "slope_cm-1_per_GPa": -1.0, "kinetic_energy_and_motion": "O 79%, Si 19%; stretches Si–O and Ge–O"}, {"frequency_cm-1": 1061, "symmetry": "E", "allowed_in": "Raman and infrared", "gruneisen_parameter": 0.0, "slope_cm-1_per_GPa": 0.0, "kinetic_energy_and_motion": "O 74%, Si 24%; stretches Si–O and Ge–O"}], "bulk_modulus_GPa": 42, "percent_change_of_axes_for_1_percent_of_volume": {"a": 0.41, "c": 0.19}}, "structure": {"cell": {"a": 9.944, "c": 5.6}, "sites": [["Ge", "3a", 0.2703, 0, "2/3"], ["Ge", "6c", 0.2274, 0.73, 0.0142], ["Si", "3a", 0.7774, 0, "2/3"], ["O", "6c", 0.0523, 0.7101, 0.109], ["O", "6c", 0.0579, 0.1987, 0.0944], ["O", "6c", 0.1476, 0.4494, 0.4339], ["O", "6c", 0.1943, 0.5485, 0.9233]], "relaxed_in": "r²SCAN", "starting_structure": "an ordered model of a disordered alloy, made by putting other elements into a structure from the Materials Project or the Crystallography Open Database and relaxing it with the learned potential PET-OMat"}, "ground_state": {"method": "r²SCAN", "program": "dft", "energy_above_hull_meV_per_atom": 51, "magnetic_order": "none"}, "notes_on_the_results": {"notes": ["A separate calculation of its harmonic spectrum, by frozen waves, found no imaginary mode at its own wavevectors."]}, "run_times": {"this_property": ["r²SCAN relaxation in a fixed cell, 5 runs (36 atoms, 112 k-points): from 22 s (1 step) to 63 s (5 steps) on 16 vCPUs (AMD EPYC), summing to 3.2 min.", "r²SCAN DFPT Γ-point phonons with their ground state, 3 runs (36 atoms, 36 k-points): 2.8 to 3.4 min each on 16 vCPUs (AMD EPYC), summing to 9.3 min.", "Together these used 3.3 vCPU-hours."]}}